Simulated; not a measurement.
{"material": "amorphous Si₁₆Sb₁₂Te₄₉S₂₃", "nominal_atomic_percent": {"S": 23.0, "Sb": 12.0, "Si": 16.0, "Te": 49.0}, "how_its_cells_were_made": "A learned potential (a NEP) cooled 6 melts of about 100 atoms (starting temperature 1200 K) at 0.7 K/ps, under 0.3 GPa, and another, PET-MAD, annealed them. VASP, in r²SCAN+rVV10 without spin, then relaxed each glass's atoms and volume at 0 K. The melts were cooled under a load, which was chosen to bring six trial glasses near their measured densities. So fast a quench leaves more disorder than a real glass has, and the composition may really crystallise or unmix.", "cell": "Number 4 of 6. One cell's values scatter about the glass's.", "atoms_in_the_cell": {"S": 23, "Sb": 12, "Si": 16, "Te": 49}, "structure": {"method": "A learned potential's quench, last relaxed in r²SCAN+rVV10 by our DFT code.", "cubic_cell_side_angstrom": 14.954, "positions_angstrom": {"S": [[14.66, 6.15, 3.23], [3.2, 12.24, 3.78], [4.78, 14.37, 12.4], [0.65, 8.82, 5.36], [2.82, 4.67, 1.5], [13.81, 2.19, 3.85], [5.97, 4.79, 6.52], [11.72, 5.23, 5.57], [3.29, 5.33, 8.8], [5.02, 1.0, 9.24], [14.84, 1.38, 0.7], [1.95, 8.19, 1.39], [3.98, 14.32, 6.56], [14.69, 13.82, 2.8], [3.87, 8.41, 7.1], [5.48, 11.14, 5.91], [3.12, 6.56, 4.32], [1.19, 8.24, 8.92], [9.22, 5.87, 7.54], [8.64, 3.89, 4.58], [7.3, 13.75, 7.61], [6.47, 1.43, 5.19], [8.27, 2.26, 7.72]], "Sb": [[9.85, 8.41, 10.89], [4.71, 10.31, 3.72], [12.98, 11.26, 11.6], [0.52, 11.22, 14.73], [6.31, 0.02, 0.28], [5.69, 4.63, 9.02], [12.72, 4.56, 10.87], [1.64, 1.13, 8.53], [6.19, 12.34, 11.83], [0.44, 1.57, 12.23], [10.74, 11.58, 8.04], [11.0, 8.35, 14.85]], "Si": [[3.18, 6.64, 2.19], [3.18, 7.44, 8.87], [3.43, 4.76, 14.4], [5.9, 0.75, 11.19], [0.01, 7.29, 1.43], [5.27, 14.03, 8.26], [3.71, 12.3, 5.86], [7.29, 3.21, 6.09], [1.03, 6.79, 4.79], [0.69, 1.57, 4.83], [7.93, 0.52, 6.49], [1.87, 9.18, 7.11], [11.31, 5.27, 7.68], [13.63, 0.67, 2.32], [9.62, 5.55, 5.47], [1.19, 14.88, 1.61]], "Te": [[13.49, 9.31, 1.27], [7.54, 2.18, 1.75], [8.3, 8.79, 13.25], [8.93, 7.52, 3.99], [11.72, 3.13, 0.31], [11.46, 5.31, 2.11], [4.4, 8.05, 11.0], [11.71, 3.05, 8.78], [4.4, 10.54, 13.32], [11.62, 12.29, 2.01], [3.53, 2.35, 13.78], [2.16, 3.37, 5.88], [13.26, 12.81, 14.3], [0.86, 14.3, 10.62], [2.69, 0.96, 3.3], [12.69, 6.84, 8.99], [11.23, 0.12, 1.72], [1.83, 6.22, 13.02], [6.66, 7.24, 9.67], [5.76, 5.89, 14.24], [8.8, 5.7, 1.43], [7.6, 13.7, 2.47], [4.42, 12.15, 0.57], [10.09, 5.34, 12.12], [13.34, 10.82, 8.74], [9.76, 10.85, 14.68], [14.69, 0.19, 6.7], [11.03, 14.38, 8.28], [8.22, 14.76, 10.94], [0.76, 3.37, 10.09], [10.34, 11.7, 4.65], [8.68, 14.49, 13.69], [12.33, 8.31, 12.31], [5.5, 7.44, 1.59], [0.35, 5.26, 6.68], [11.18, 9.03, 4.63], [12.41, 1.61, 12.31], [11.66, 14.1, 11.29], [14.52, 5.63, 14.48], [8.97, 3.26, 14.59], [9.53, 11.25, 10.59], [2.18, 13.78, 14.52], [1.7, 11.68, 7.28], [10.12, 14.86, 5.47], [0.77, 10.61, 12.0], [6.13, 3.06, 12.28], [8.59, 3.56, 10.66], [6.95, 11.03, 2.06], [4.65, 11.93, 9.49]]}}, "density": {"method": "The volume that VASP's r²SCAN+rVV10 gave after the learned potential's quench.", "known_error": "It was about 4% under the measured density in 32 chalcogenide glasses and films.", "g_per_cm3": 4.42}, "thermal_conductivity": {"method": "Calculated by the harmonic theory of Allen and Feldman, in r²SCAN+rVV10 without spin, by our plane-wave PAW DFT code. That relaxed the cell's atoms again at its volume, to 0.003 eV/Å, and found its force constants by perturbation theory, at 300 eV and Γ. They were interpolated to 4×4×4 wavevectors, with the long-ranged forces of the Born charges. A mode's diffusivity sums its couplings to the others by the heat flux, and we gave that sum's delta function a Gaussian's standard deviation of 0.39 meV, which is four spacings of the lower half of the modes. The modes have Bose–Einstein statistics, and the structure is frozen at every temperature. Anharmonicity, the long free paths of sound waves, any electrons' heat and a film's interfaces are left out.", "known_error": "It usually reads low, and it failed its check on changes. For about 35 chalcogenide glasses and films at room temperature, it gave a median of about 0.75 of the measured value, and 0.6 to 1.15 for eight in ten. Most bulk selenides read about 0.7, as did Ge₂Sb₂Te₅, the best-measured film, while one laboratory's films and two Te-rich glasses mostly read high. It followed the changes among bulk Ge–Ga–Se glasses, but among like tellurides it did worse than assuming none. Other temperatures are unchecked, and many such glasses soften or crystallise below 600 K.", "cautions": ["Some of these results are doubtful; see the notes after them."], "at_300_k_w_per_m_k": 0.127, "along_x_y_and_z_at_300_k_w_per_m_k": [0.103, 0.142, 0.136], "by_temperature_w_per_m_k": {"100 K": 0.117, "150 K": 0.122, "200 K": 0.124, "250 K": 0.126, "300 K": 0.127, "400 K": 0.128, "500 K": 0.128, "600 K": 0.128}, "notes_on_the_results": {"cautions": ["In this cell, some interpolated modes away from Γ are imaginary, and are left out.", "In this cell, halving or doubling the Gaussian changes the value at 300 K by 12%.", "In this cell, halving or doubling the Gaussian changes the value at 100 K by 13%."]}}, "dielectric_response": {"method": "Perturbation theory in r²SCAN+rVV10 by our DFT code, on one shifted k-point, with the ions' part from the harmonic modes at Γ. One soft mode can dominate that part in a cell.", "known_error": "These weren't checked against measurements, and defect levels in a quenched cell's gap can inflate them. In 99 chalcogenide cells the electronic constant was a median 6% above that of a method in VASP, and the static one 9%. In this cell, the program warned that the k-points may be too few for this response.", "electronic_dielectric_constant": 10.8, "static_dielectric_constant": 23.1, "mean_born_charges_e": {"S": -1.75, "Sb": 2.7, "Si": 2.71, "Te": -0.73}}, "run_times": ["r²SCAN+rVV10 relaxation, perturbation theory with a field and Allen–Feldman sums in our DFT code (100 atoms): 855 s on 16 vCPUs (AMD EPYC)."]}